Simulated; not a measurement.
{"formula": "TaPd8", "space_group": "I4/mmm", "property": "optical response and colour of a metal", "method": {"name": "r²SCAN", "program": "dft", "known_error": "In our tests on 21 metals, its reflectance near 633 nm missed the measured one by 4 percentage points in the median, but by 19 to 28 in copper, TiN and AuAl₂, and in an earlier test by 38 in VN."}, "notes": ["The spectrum is that of independent particles, without local fields or spin–orbit coupling. The free electrons' damping isn't calculated, but taken as 0.1 eV. The transitions between bands are smeared by 0.1 eV, and their lifetimes, which would smooth peaks and dips, are left out.", "A reflectance is a flat surface's at normal incidence, and the colour is that of its mirror reflection in daylight. They and ε are means over polarisations. The film is free-standing and has that mean ε, and the sunlight is AM1.5G. The sphere is far smaller than the wavelength, and a value for a range is a mean over photon energy. The dip is the lowest clear local minimum from 390 to 750 nm, and its place is only rough.", "The lowest plasmon is taken as the first energy at which ε₁ rises through zero with an ε₂ under 2, or under 5 if that zero is sharp. The strongest peak of energy loss can lie far higher. Over 8 eV ε₁ often grazes zero, so the plasmon can be many eV wide, and another zero could have counted. Its energy hasn't been tested against measurement."], "values": {"unscreened_plasma_energy_of_free_electrons_eV": 5.11, "least_unscreened_plasma_energy_over_polarisations_eV": 4.83, "polarisation_of_plasmon_and_onset": "none, as they are those of the mean ε", "lowest_plasmon_eV": 8.67, "interband_onset_eV": null, "reflectance_percent": {"450 nm": 61, "550 nm": 59, "633 nm": 60, "650 nm": 60}, "permittivity_at_633_nm": {"ε1": -1.3, "ε2": 27}, "dip_in_reflectance": {"wavelength_nm": 520, "reflectance_percent": 58}, "interband_ε2": {"0.5 eV": 67, "0.75 eV": 45, "1 eV": 35, "1.25 eV": 32, "1.5 eV": 31, "2 eV": 27, "3 eV": 20, "5 eV": 6.0}, "plasmonic_quality_−ε1/ε2_at_633_nm": 0.05, "colour_CIELAB": {"L*": 81, "a*": 2, "b*": -1, "C*": 2}, "sunlight_absorbed_by_an_opaque_piece_percent": 36, "daylight_through_a_10_nm_film_percent": 17, "width_of_hyperbolic_range_eV": 0.0, "absorption_of_a_small_sphere_in_water_um2_per_um3": {"400 to 700 nm": 11, "700 to 1350 nm": 4.4}, "mean_interband_ε2_from_800_to_2500_nm": 39}, "structure": {"cell": {"a": 8.293, "c": 3.933}, "sites": [["Ta", "2a", 0, 0, 0], ["Pd", "8h", 0.3366, 0.3366, 0], ["Pd", "8i", 0.329, 0, 0]], "relaxed_in": "r²SCAN", "starting_structure": "a calculated one from the Open Quantum Materials Database"}, "ground_state": {"method": "r²SCAN", "program": "dft", "energy_above_hull_meV_per_atom": 0, "magnetic_order": "none"}, "notes_on_the_results": {"notes": ["The free electrons' plasma energy is 5.11 eV (5.2 across c and 4.8 along c). With the transitions between bands, the lowest plasmon lies at 8.67 eV, where the mean ε₁ rises through zero and ε₂, with the free electrons' part, is 1.8.", "The mean ε₂ of the transitions between bands is already over 1 at 0.3 eV, the lowest energy that is looked at, so no onset is given. A clear window, in which it stays under 1 just above the plasmon, is looked for only where the plasmon lies under 5 eV.", "At 633 nm, by axis, ε is 0.91 + 28i across c and −5.8 + 26i along c. Depending on the polarisation, it reflects 58% across c and 62% along c, a contrast of 4 points.", "The absorption of a small sphere of it in water has no strong, clear peak between 0.5 and 5 eV, but rises to 89 μm² per μm³ by 5 eV. The sphere's plasmon needs ε₁ near −3.5 and a small ε₂.", "From 1.42 eV to 1.64 eV, ε₁ is negative for one polarisation and positive for another, and that is the widest of several such stretches. But to count as hyperbolic it has to be larger in size than ε₂ in both, and no such range is 0.05 eV wide. Within that stretch it comes nearest at 1.52 eV, where ε is 2.0 + 30i across c and −4.3 + 34i along c."]}, "run_times": {"this_property": ["r²SCAN single point with independent-particle optics (9 atoms, 648 k-points, 87 empty bands): 21 min on 4 vCPUs (AMD EPYC)."]}}